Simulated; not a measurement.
{"formula": "Sn3F8", "space_group": "P2_1/c", "property": "Seebeck coefficient against doping and temperature", "of": {"carriers": "holes"}, "method": {"name": "Boltzmann equation at a constant relaxation time, on r²SCAN's bands with spin–orbit coupling and without rVV10", "program": "The DFT code and BoltzTraP2 26.3.1", "known_error": "In our only tests with gaps over 1 eV in r²SCAN, on three oxides and TiCoSb, whose gaps reach 2.2 eV, it fell short of all 14 measured coefficients, typically by a third. Our checks add no k-points between the lines that a note describes, so a value can occasionally be off by several times what they show, above all where many bands cross near an edge, as in a supercell."}, "notes": ["Each mass is that of one parabolic band with as many holes and the same conductivity or Seebeck coefficient.", "The values without an axis are for grains of all orientations side by side. In so low a symmetry the axes are the conductivity's principal ones, which are found anew at each doping and temperature.", "While one sign of carrier conducts, the coefficient depends on how the relaxation time changes with energy, and not on its length. The second set of values has scattering in proportion to the density of states, which in doped crystals missed measurements by more, nearly always falling short, and sometimes had the wrong sign.", "Doping only moves the Fermi level in the static crystal's bands, which is crude at 10²¹ per cm³. Phonon drag and polarons are left out, and whether the crystal can be so doped or so heated isn't calculated.", "The remaining notes are on the crystal's structure and ground state.", "The gap of a halide in r²SCAN+rVV10 is typically 25 to 35% too narrow, by our tests."], "caution": "Some of these results are doubtful; see the notes after them.", "values": {"net_doping_per_cm3": [1e+18, 1e+19, 1e+20, 1e+21], "seebeck_coefficient_microvolt_per_K": {"300 K": [691, 493, 297, 114], "600 K": [762, 564, 366, 172], "900 K": [797, 599, 400, 203]}, "seebeck_coefficient_with_scattering_by_density_of_states_microvolt_per_K": {"300 K": [643, 445, 251, 86], "600 K": [731, 533, 336, 149], "900 K": [786, 587, 390, 200]}, "seebeck_coefficient_by_axis_microvolt_per_K": {"best conducting": {"300 K": [685, 486, 290, 102], "600 K": [738, 540, 342, 141], "900 K": [760, 562, null, 243]}, "second": {"300 K": [716, 518, 323, 143], "600 K": [802, 603, 406, 212], "900 K": [837, 639, null, 160]}, "third": {"300 K": [662, 463, 267, 88], "600 K": [739, 540, 343, 153], "900 K": [782, 583, 385, 191]}}, "conductivity_over_relaxation_time_1e18_per_ohm_m_s": {"300 K": [0.0083, 0.083, 0.81, 6.8], "600 K": [0.0061, 0.061, 0.61, 5.4], "900 K": [0.0049, 0.049, 0.49, 4.5]}, "conductivity_over_relaxation_time_by_axis_1e18_per_ohm_m_s": {"best conducting": {"300 K": [0.015, 0.15, 1.4, 12], "600 K": [0.0098, 0.098, 0.96, 8.2], "900 K": [0.0068, 0.068, 0.67, 6.6]}, "second": {"300 K": [0.0071, 0.071, 0.71, 6.9], "600 K": [0.0069, 0.069, 0.69, 6.8], "900 K": [0.0067, 0.067, 0.67, 5.8]}, "third": {"300 K": [0.0029, 0.029, 0.27, 1.9], "600 K": [0.0017, 0.017, 0.17, 1.4], "900 K": [0.0013, 0.013, 0.12, 1.1]}}, "fermi_level_below_the_valence_band_top_eV": {"300 K": [-0.15, -0.09, -0.03, 0.06], "600 K": [-0.35, -0.23, -0.11, 0.02], "900 K": [-0.58, -0.4, -0.22, -0.02]}, "conductivity_mass_in_electron_masses": {"300 K": [3.4, 3.4, 3.5, 4.1], "600 K": [4.6, 4.6, 4.6, 5.2], "900 K": [5.7, 5.7, 5.8, 6.2]}, "seebeck_mass_in_electron_masses": {"300 K": [4.6, 4.6, 4.6, 4.2], "600 K": [4.0, 4.0, 4.0, 3.7], "900 K": [3.5, 3.5, 3.5, 3.3]}, "highest_power_factor_over_relaxation_time_1e10_W_per_m_K2_s": {"300 K": 10, "600 K": 16, "900 K": 19}, "doping_at_that_power_factor_per_cm3": {"300 K": 5e+20, "600 K": 9e+20, "900 K": 1e+21}, "seebeck_coefficient_at_that_power_factor_microvolt_per_K": {"300 K": 172, "600 K": 184, "900 K": 203}, "gap_of_these_bands_eV": 3.78}, "structure": {"cell": {"a": 5.044, "b": 5.278, "c": 13.371, "beta": 112.07}, "sites": [["Sn", "2a", 0, 0, 0], ["Sn", "4e", 0.3165, 0.0501, 0.3326], ["F", "4e", 0.086, 0.1115, 0.753], ["F", "4e", 0.1114, 0.1813, 0.4458], ["F", "4e", 0.2696, 0.6917, 0.4551], ["F", "4e", 0.3052, 0.0408, 0.1441]], "relaxed_in": "r²SCAN+rVV10", "starting_structure": "a calculated one from the Materials Project"}, "ground_state": {"method": "r²SCAN+rVV10", "program": "dft", "energy_above_hull_meV_per_atom": 0, "magnetic_order": "none"}, "notes_on_the_results": {"notes": ["The bands have a gap of 3.78 eV, against a gap of 3.79 eV without spin–orbit coupling.", "The sums count the calculated bands' states within 1.2 eV of the band edges, with BoltzTraP2's limit on the Fermi function's argument (fd._FD_XMAX) set to 60. For the second set, our script finds the mean squared velocity at each energy in bins of 0.005 meV, on up to eight randomly shifted k-meshes.", "BoltzTraP2 interpolated the bands from 2,590 k-points that symmetry leaves distinct, and misses further points near the edges by about 1 meV. The crystal's lattice planes lie up to 12.4 Å apart, so each k-point near a band edge was put on a line of 16 across the zone, at right angles to those planes. As a check, the sums were repeated with lines of half as many, and with a Fourier series that is smoother from one line to the next, each time with other random shifts. That changes the given tables of Seebeck coefficients and conductivities by 3% or less, with a coefficient's size taken as at least 86 μV/K and at most 500. Any that it changes by over 5%, or doesn't give, is null, as is an axis's coefficient wherever its conductivity is. So is any mass or power factor that rests on one, or itself changes by over 10%, or whose best doping isn't settled.", "The highest power factor is sought among the dopings of 10¹⁷ to 10²¹ per cm³ that give the coefficient the carriers' own sign, and leave the Fermi level within 0.5 eV of the gap. At 900 K it is still rising at one of those limits."]}, "run_times": {"this_property": ["r²SCAN single point (22 atoms, 32 k-points): 10 s on 4 vCPUs (AMD EPYC).", "r²SCAN single point (22 atoms, 120 k-points): 9 s on 16 vCPUs (AMD EPYC).", "r²SCAN single point with band energies, 2 runs (22 atoms, 32 k-points): 7 s (bands at 31 k-points) and 12 s (bands at 90 k-points) on 16 vCPUs (AMD EPYC).", "r²SCAN+SOC single point with band energies, 3 runs (22 atoms, 32 k-points): from 34 s (bands at 39 k-points) to 1.7 min (bands at 198 k-points) on 16 vCPUs (AMD EPYC), summing to 3.1 min.", "r²SCAN+SOC single point with band energies, 12 runs (22 atoms, 32 k-points): from 81 s to 6.7 min (both of those: bands at 193 k-points) on 16 vCPUs (Intel Xeon), summing to 38 min.", "BoltzTraP2, band interpolation and Boltzmann transport, 3 runs (22 atoms, 6 bands): from 21 s (1,302 irreducible k-points) to 61 s (2,590 irreducible k-points) on 4 vCPUs (AMD EPYC), summing to 2.2 min.", "Together these used 11 vCPU-hours."]}}